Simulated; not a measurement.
{"formula": "KZnBe3F9", "space_group": "P-6c2", "property": "spin–orbit splittings at the band edges", "method": {"name": "r²SCAN with spin–orbit coupling", "program": "dft", "known_error": "In our tests on 11 semiconductors with no atom heavier than tellurium, r²SCAN's split-off energies were typically 5% under the measured ones (in Carrier and Wei, arXiv:cond-mat/0403409), while its gaps are usually too narrow, and its spin splittings have had only one test against measurement (Sakano et al., arXiv:1205.3005)."}, "notes": ["The bands, and so the gap, were made self-consistent with spin–orbit coupling, with no atom moved.", "The remaining notes are on the crystal's structure and ground state.", "The gap of a halide in r²SCAN is typically 25 to 35% too narrow, by our tests."], "values": {"r²SCAN_gap_without_the_coupling_eV": 7.02, "r²SCAN_gap_with_the_coupling_eV": 7.01, "valence_top_at": "K", "conduction_bottom_at": "Γ", "valence_spin_splitting_meV": 1, "conduction_spin_splitting_meV": 0, "conduction_spin_splitting_coefficient_α_eV_Å": "under 0.05"}, "structure": {"cell": {"a": 6.566, "c": 9.635}, "sites": [["K", "2a", 0, 0, 0], ["Zn", "2c", "1/3", "2/3", 0], ["Be", "6k", 0.4475, 0.0555, 0.25], ["F", "6k", 0.4237, 0.2833, 0.25], ["F", "12l", 0.0822, 0.4094, 0.1182]], "relaxed_in": "r²SCAN", "starting_structure": "a measured one from the Crystallography Open Database"}, "ground_state": {"method": "r²SCAN", "program": "dft", "energy_above_hull_meV_per_atom": 0, "magnetic_order": "none"}, "notes_on_the_results": {"notes": ["Without the coupling, neither edge is a threefold level that lies clear of the other bands, so no split-off energy is given.", "Spins at the valence edge: the band's two branches lie within 1 meV of each other. The edge is a valley away from the k-points at which time reversal makes them meet, so it has no linear coefficient.", "Spins at the conduction edge: the band's two branches lie within 1 meV of each other. Near Γ they have no splitting that is linear in k, or one with a coefficient under 0.05 eV Å."]}, "run_times": {"this_property": ["r²SCAN+SOC single point with band energies (28 atoms, 48 k-points, with a search for the band edges over many further k-points): 72 s on 16 vCPUs (AMD EPYC)."]}}